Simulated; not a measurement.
{"subject": "Diffusion of one Al adatom on Pt(111) under 3% of biaxial tension", "series": ["Adatoms on Pt(111) under 3% of biaxial tension, in which the adatom changes", "Al adatoms on Pt(111), under strain, in which the biaxial strain changes"], "substrate": "The cell has Pt₆₄ and one adatom, in 11.42 × 11.42 Å at 60°, and is 22.3 Å high. It was cut from the fcc crystal (a = 3.918 Å in PBEsol), with close-packed rows along x, and its lowest 32 atoms are held. The clean slab was relaxed in each semilocal method, also from one random shake, which found nothing lower by over 0.02 eV. No other reconstruction was tried, whatever the real face does.", "method": {"PBEsol": "Plane-wave PAW in the DFT code, with a cutoff of 420 eV (the middle of a smooth one), 3 × 3 k-points centred on Γ, Gaussian smearing of 0.15 eV extrapolated to zero, and a dipole correction. Sites and saddles were run without spin, unless a test of each found a lower magnetic state. Each site and saddle is converged to 0.03 eV/Å on DFT's own forces, and each saddle's DFT curvature along its path is negative or nearly zero, unless a doubt says otherwise. Forces had an SCF tolerance of 1e-6 eV an atom, which is looser than the default. Each energy had the default, and the program's search for lower electronic states. In a magnetic slab that search keeps the order of the slab's moments.", "r²SCAN+rVV10": "Converged in the same way at its own lattice constant (+0.2%), with a cutoff of 570 eV. Its points began at PBEsol's, and it had no search of its own for other sites or paths.", "RPBE": "Converged in the same way at its own lattice constant (+1.9%), with a cutoff of 420 eV. Its points began at PBEsol's, and it had no search of its own for other sites or paths.", "search": "The learned potential PET-MAD-S v1.6.0 and then PET-OMAD-S v1.0.0, corrected to this case's 19 PBEsol points, proposed the structures. From 6 unlike places it found 2 sites and traced 2 paths between sites, and 4 exchanges with one surface atom, of which DFT followed the lowest if it came within about 0.6 eV of the hops. Every energy here is DFT's, but which sites a saddle joins, and the stability of each point in other directions, rest on that corrected potential.", "left_out": "The energies have no zero-point or thermal part, and no spin–orbit coupling. The cell is neutral, and the surface has no defects but those named."}, "known_errors": ["No measurement on a strained, capped, alloyed or partly covered metal was compared. Against 87 measured barriers on flat faces, mostly of metals, r²SCAN+rVV10's median error is 26% (0.08 eV), more often too high than too low, which misses our mark of 20%. Between cases that share an adatom or a substrate and differ by over 0.1 eV, it has the right order in 169 of 186 pairs, with a mean error of 47% of the mean difference. The measurements have errors too, and those of different laboratories sometimes differ severalfold. On the 67 that all three have, the median errors are 25% in r²SCAN+rVV10, 26% in PBEsol and 19% in RPBE.", "Against 26 measured adsorption energies of metal atoms, nearly all on metals, r²SCAN+rVV10's median error is 26% (0.53 eV; always guessing the measured median gives 15%), and it binds too strongly in 21. That misses our mark of 10%.", "A harder search from other starts, begun on another potential, was made for 24 random cases of this sort. It changed none of 31 barriers by over 0.03 eV, and 2 more had a value in only one of the searches. Rearranged structures are only met by chance, and it met one over 0.1 eV below the usual search's lowest in 1 of those cases. In one its lowest site was 1.6 eV (20%) higher.", "In 15 random cases on flat metals, two more layers with a finer k-mesh and more vacuum changed barriers by a mean of 0.01 eV (2% of their mean size) and at most 0.03 eV, and adsorption energies by a mean of 0.04 eV (1% or less of their mean size) and at most 0.14 eV. In 1 case the larger cell gave no barrier. In one more the two cells' lowest sites were unlike structures, 2.8 eV apart.", "In 11 random cases on flat metals, a wider cell changed barriers by a mean of 0.01 eV (3% of their mean size) and at most 0.07 eV, and adsorption energies by a mean of 0.04 eV (1% of their mean size) and at most 0.11 eV. In one more the two cells' lowest sites were unlike structures, 1.1 eV apart."], "meanings": "An adsorption energy is from the clean slab and the free atom, and is negative where the atom binds. A barrier for hopping is the highest saddle on the lowest route that was found from the adatom's lowest site to a copy of it, less that site's energy. A structure counts as rearranged, and not as a site, if an atom of the slab has left its place, or if the adatom lies over 2 Å below where it would touch the slab from above (by covalent radii). In an exchange the adatom takes a surface atom's place, and that atom becomes the adatom. Its barrier also counts from the lowest site.", "doubts": ["Some of these results are doubtful; see the notes after them."], "energies_eV": {"barrier for hopping, in the easiest direction": {"PBEsol": 0.275, "r²SCAN+rVV10": 0.276, "RPBE": 0.25}, "barrier for exchange with a surface atom": {"PBEsol": 0.708, "r²SCAN+rVV10": 0.691, "RPBE": 0.345}, "adsorption energy": {"PBEsol": -5.392, "r²SCAN+rVV10": -5.472, "RPBE": -4.641}}, "agreement_between_methods": ["The barrier for hopping spans 0.026 eV among these 3 methods, or 10% of their mean size.", "The adsorption energy spans 0.831 eV among these 3 methods, or 16% of their mean size.", "Of the easiest hop and exchange, the easiest hop is lower in PBEsol, r²SCAN+rVV10 and RPBE.", "They agree on the sign of each energy that more than one of them gives."], "rates_per_second": {"about": "At 25, 100, 250 and 400 °C, for crossing one copy of that saddle from the site that its barrier counts from, by transition-state theory with no tunnelling or recrossing. Every method takes PBEsol's prefactors, which treat the adatom alone, on a held slab, as a quantum harmonic oscillator. The prefactors haven't been checked against measurements, and an error of 0.1 eV in a barrier changes a rate 49-fold at 25 °C and 5.6-fold at 400 °C.", "hopping, in the easiest direction": {"prefactor": "5.6e12, 5.6e12, 5.5e12, 5.5e12 (from vibrations of 7.2, 7.2 and 9.0 THz at the site, and 9.1 and 9.3 THz across the saddle)", "PBEsol": "1.3e8, 1.1e9, 1.2e10, 4.8e10", "r²SCAN+rVV10": "1.2e8, 1.0e9, 1.2e10, 4.7e10", "RPBE": "3.3e8, 2.3e9, 2.2e10, 7.4e10", "fastest_over_slowest": "2.8, 2.2, 1.8, 1.6"}, "exchange with a surface atom": {"prefactor": "5.6e12, 5.6e12, 5.5e12, 5.5e12 (assumed to be that for hopping in the easiest direction, so these rates may be tenfold off or more)", "PBEsol": "6.0e0, 1.5e3, 8.4e5, 2.8e7", "r²SCAN+rVV10": "1.2e1, 2.6e3, 1.2e6, 3.7e7", "RPBE": "8.2e6, 1.2e8, 2.6e9, 1.4e10", "fastest_over_slowest": "1.4e6, 8.0e4, 3.1e3, 5.2e2"}}, "routes_in_PBEsol": {"barrier for hopping, in the easiest direction": "Routes of this height span the whole plane. On the corrected potential one of them has 2 moves, of 1.7 and 1.7 Å, and advances by (-1.4, 2.5) Å.", "barrier for exchange with a surface atom": "On the corrected potential the Pt atom that is pushed out ends 2.6 Å from where the adatom was."}, "sites_and_saddles_in_PBEsol": {"lowest site": {"place": "an hcp hollow (above an atom of the second layer)", "nearest_neighbours_A": "3 Pt at 2.38", "height_over_the_clean_slab's_outermost_atom_A": 1.53, "most_displaced_atom_of_the_slab": "Pt, by 0.21 Å", "adatom's_Bader_charge_e": 1.55, "adatom's_Hirshfeld_moment_muB": 0.0, "change_in_the_work_function_eV": -0.48, "atoms_around_the_adatom_A": "Al 0.00 0.00 0.00; Pt 1.61 0.93 -1.50; Pt 0.00 -1.85 -1.50; Pt -1.61 0.93 -1.50; Pt 0.00 0.00 -3.63; Pt 2.87 -1.66 -1.53; Pt 0.00 3.31 -1.53; Pt -2.87 -1.66 -1.53"}, "saddle of the hop": {"energy_over_the_lowest_site_eV": 0.275, "place": "a bridge", "nearest_neighbours_A": "2 Pt at 2.33, 1 Pt at 2.68", "height_over_the_clean_slab's_outermost_atom_A": 1.62, "most_displaced_atom_of_the_slab": "Pt, by 0.28 Å", "adatom's_Bader_charge_e": 1.47, "adatom's_Hirshfeld_moment_muB": 0.0, "change_in_the_work_function_eV": -0.5, "adatom's_rough_share_of_the_motion_along_the_path": 0.86, "atoms_around_the_adatom_A": "Al 0.00 0.00 0.00; Pt -0.95 -1.41 -1.59; Pt 0.75 1.53 -1.59; Pt 1.93 -1.11 -1.50; Pt -2.20 1.27 -1.55; Pt -0.80 0.47 -3.74; Pt 0.59 -3.71 -1.61; Pt 3.51 1.34 -1.61"}, "saddle of the exchange": {"energy_over_the_lowest_site_eV": 0.708, "nearest_neighbours_A": "1 Pt at 2.26, 2 Pt at 2.34, 1 Pt at 2.67", "height_over_the_clean_slab's_outermost_atom_A": 0.62, "most_displaced_atom_of_the_slab": "Pt, by 1.32 Å, with its neighbours 1 Al at 2.26, 2 Pt at 2.45 Å", "adatom's_Bader_charge_e": 1.97, "adatom's_Hirshfeld_moment_muB": 0.0, "change_in_the_work_function_eV": -0.13, "adatom's_rough_share_of_the_motion_along_the_path": 0.26, "atoms_around_the_adatom_A": "Al 0.00 0.00 0.00; Pt 0.00 -2.25 0.15; Pt -1.73 1.43 -0.66; Pt 1.73 1.43 -0.66; Pt 0.00 0.43 -2.64; Pt -2.72 -1.19 -0.55; Pt 2.72 -1.19 -0.55; Pt -1.36 -2.00 -2.73; Pt 1.37 -2.00 -2.73; Pt 0.00 3.73 -0.64; Pt -2.88 0.41 -2.82; Pt 2.88 0.41 -2.82"}, "end of the exchange": {"nearest_neighbours_A": "1 Pt at 2.33, 2 Pt at 2.55, 2 Pt at 2.57", "height_over_the_clean_slab's_outermost_atom_A": -0.02, "most_displaced_atom_of_the_slab": "Pt, by 2.02 Å, with its neighbours 1 Al at 2.33, 2 Pt at 2.53 Å", "place": "in the place of the atom that it pushed out", "adatom's_Bader_charge_e": 2.07, "adatom's_Hirshfeld_moment_muB": 0.0, "change_in_the_work_function_eV": -0.27, "atoms_around_the_adatom_A": "Al 0.00 0.00 0.00; Pt 1.50 -0.87 1.55; Pt 0.38 1.40 -2.10; Pt -1.02 -1.03 -2.10; Pt -2.57 -0.19 0.02; Pt -1.12 2.32 0.02; Pt 1.77 -1.02 -2.00; Pt -1.08 -2.72 0.04; Pt 1.82 2.29 0.04; Pt 3.40 -0.09 0.07; Pt 1.78 -2.90 0.07; Pt -2.49 1.44 -2.17; Pt 3.22 1.44 -2.16; Pt 0.36 -3.51 -2.16"}, "other site 1": {"energy_over_the_lowest_site_eV": 0.155, "place": "an fcc hollow (above no atom of the second layer)", "nearest_neighbours_A": "3 Pt at 2.39", "height_over_the_clean_slab's_outermost_atom_A": 1.69, "most_displaced_atom_of_the_slab": "Pt, by 0.15 Å", "adatom's_Bader_charge_e": 1.5, "adatom's_Hirshfeld_moment_muB": 0.0, "change_in_the_work_function_eV": -0.52, "atoms_around_the_adatom_A": "Al 0.00 0.00 0.00; Pt -1.54 -0.89 -1.60; Pt 0.00 1.77 -1.60; Pt 1.54 -0.89 -1.60; Pt 0.00 -3.33 -1.68; Pt -2.88 1.66 -1.68; Pt 2.88 1.66 -1.68; Pt 0.00 -1.63 -3.83; Pt -1.41 0.81 -3.83; Pt 1.41 0.81 -3.83"}}, "clean_surface": {"work_function_eV": {"PBEsol": 5.74, "r²SCAN+rVV10": 5.69, "RPBE": 5.46}, "top_layer's_d_band_centre_from_the_Fermi_level_eV": {"PBEsol": {"Pt": -2.2}}, "largest_Hirshfeld_moment_of_an_atom_muB": {"PBEsol": 0.0, "r²SCAN+rVV10": 0.39, "RPBE": 0.0}}, "free_atom": {"moment_muB": {"PBEsol": 1.0, "r²SCAN+rVV10": 1.0, "RPBE": 1.0}}, "notes_on_the_results": {"doubts": ["For the clean slab, the program warned in RPBE that it couldn't rule out a lower magnetic state.", "The clean slab is magnetic in r²SCAN+rVV10 (up to 0.39 μB on an atom), but not in PBEsol and RPBE. That magnetism may be an error of the functional, which its values then carry."]}, "run_times": ["r²SCAN+rVV10 relaxation of a bulk metal in the DFT code (1 atoms): 10 s on 8 vCPUs (AMD EPYC).", "r²SCAN+rVV10 relaxation of a clean slab (64 atoms): 1,389 s on 16 vCPUs (AMD EPYC).", "PBEsol relaxation of a bulk metal in the DFT code (1 atoms): 7 s on 8 vCPUs (AMD EPYC).", "PBEsol relaxation of a clean slab, 2 runs (64 atoms): 61 to 450 s each on 16 vCPUs (AMD EPYC 9755).", "search for sites and paths on the learned potential PET-MAD-S v1.6.0 (65 atoms): 209 s on 8 vCPUs (AMD EPYC).", "PBEsol single points that steer the search in the DFT code, 3 runs (65 atoms): 9 to 17 s each on one H100.", "search for sites and paths on the learned potential PET-OMAD-S v1.0.0, corrected to the DFT points so far, 3 runs (65 atoms): 89 to 128 s each on 8 vCPUs (AMD EPYC, Intel Xeon).", "PBEsol points that settle a minimum, and its search for lower states, in the DFT code, 3 runs (65 atoms): 28 to 31 s each on one H100.", "PBEsol points that settle a saddle, and its search for lower states, in the DFT code, 2 runs (65 atoms): 37 to 40 s each on one H100.", "PBEsol single point of a clean slab, with the search for lower states, in the DFT code (64 atoms): 286 s on 16 vCPUs (AMD EPYC).", "PBEsol states of a free atom in the DFT code (1 atoms): 65 s on 8 vCPUs (AMD EPYC).", "PBEsol single points for the adatom's vibrations in the DFT code, 2 runs (65 atoms): 19 to 21 s each on one H100.", "r²SCAN+rVV10 single point of a clean slab, with the search for lower states, in the DFT code (64 atoms): 1,028 s on 16 vCPUs (AMD EPYC 9755).", "r²SCAN+rVV10 states of a free atom in the DFT code (1 atoms): 332 s on 8 vCPUs (AMD EPYC).", "r²SCAN+rVV10 points that settle a minimum, and its search for lower states, in the DFT code, 2 runs (65 atoms): 35 to 41 s each on one H100.", "r²SCAN+rVV10 points that settle a saddle, and its search for lower states, in the DFT code, 2 runs (65 atoms): 44 to 49 s each on one H100.", "RPBE relaxation of a bulk metal in the DFT code (1 atoms): 8 s on 8 vCPUs (AMD EPYC).", "RPBE relaxation of a clean slab, 2 runs (64 atoms): 93 to 1,305 s each on 16 vCPUs (AMD EPYC 9755, Intel Xeon).", "RPBE single point of a clean slab, with the search for lower states, in the DFT code (64 atoms): 1,497 s on 16 vCPUs (Intel Xeon 6975P-C).", "RPBE states of a free atom in the DFT code (1 atoms): 41 s on 8 vCPUs (AMD EPYC).", "RPBE points that settle a minimum, and its search for lower states, in the DFT code, 2 runs (65 atoms): 29 to 33 s each on one H100.", "RPBE points that settle a saddle, and its search for lower states, in the DFT code, 2 runs (65 atoms): 29 to 30 s each on one H100."]}